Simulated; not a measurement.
{"series": "Ag through sheets with one metal vacancy", "what_changes": "the sheet", "about": "These values are gathered from the members' own records, and the series may have further members that aren't given here. A pair of members is compared in the methods that have both. The methods disagree on it if two put it in opposite orders, each by more than any stated margin, and it's otherwise too close to tell if one is within that margin. Signs are counted likewise. A percentage is null where the mean size is within the margin. Agreement between methods doesn't show that they're right.", "quantities": [{"quantity": "the barrier for one neutral atom to pass through, from where it lands on the upper face (0 where it falls into the opening; a low one can hide a deep trap, as it leaves out the energy to get away), in eV", "methods_and_checks": ["Plane-wave PAW DFT in our DFT code, on a neutral, free-standing sheet. r²SCAN+rVV10 (in TaS₂ and NbS₂, rev-vdW-DF2) relaxed the minima and paths, which the learned potential PET-MAD-S 1.6 proposed, and the other functionals are single points at its structures. The barriers are unchecked, as we found no measured one for a metal's passage through a known opening. Against related measurements, mostly on supported sheets or bulk crystals, r²SCAN+rVV10 missed two of our marks. Taking a top under the free atom's energy plus 0.3 eV as passable, it gave 4 of 5 reported outcomes (3 of them inferred with DFT's help), but not the only one that was blocked, Au at bilayer silica. For K on graphene it gave a binding 46% (0.46 eV) stronger, and a height just over 7% lower, than those on graphite, against marks of 25% and 7%. It met our marks on 6 bond lengths in graphene's holes (1.2% off on average; 4 are EXAFS fits of N-doped carbon powders) and on adatoms' sites and magnetism (5 of 6 right, but not Co's site). The search can miss a lower path or minimum. A second one, with other random starts and twice the effort, moved 5 of 58 random cases' barriers by over 0.1 eV: one down by 0.4 eV (53%), and four up by 8 to 14%. Another learned potential led DFT to a barrier over 0.1 eV lower in 2 of 27 (by 4 to 5%), and to such a deeper minimum in 1 of 28 (by 7% of its binding). Cells about twice as large moved 10 barriers by 0.05 eV on average (1.5% of their mean, but 45% of the smallest), and their binding energies by up to 7%, though the cases that depend most on the k-mesh weren't among them. In 4 cases VASP, on the same structures, differed by up to 0.02 eV in the barrier (at most 8%) and up to 0.13 eV in the binding energy (29% of that one)."], "members": [{"member": "monolayer 1H-MoSe₂", "note": "From above the atom relaxes as far as it does from below, so no barrier was found on the way in. What holds it back is the depth of its minimum. In r²SCAN+rVV10 the opening holds the atom 2.9 eV more tightly than the perfect sheet does, so getting away costs more than passing.", "r²SCAN+rVV10": 0.0}, {"member": "monolayer 1H-MoS₂", "note": "In r²SCAN+rVV10 the opening holds the atom 2.9 eV more tightly than the perfect sheet does, so getting away costs more than passing.", "r²SCAN+rVV10": 0.03, "HSE06+rVV10": 0.02, "rev-vdW-DF2": 0.03, "RPBE": 0.03}, {"member": "monolayer 1H-TaS₂", "note": "From above the atom can stop at a height of 1.9 Å, but a way that never rises more than 0.1 eV above that leads on to a minimum that is 0.92 eV lower, in rev-vdW-DF2 on the coarser k-mesh. So that minimum is taken as the landing. In rev-vdW-DF2 the opening holds the atom 1.7 eV more tightly than the perfect sheet does, so getting away costs more than passing.", "rev-vdW-DF2": 0.02, "r²SCAN+rVV10": 0.01, "RPBE": 0.02}, {"member": "monolayer 1H-WSe₂", "note": "In r²SCAN+rVV10 the opening holds the atom 2.6 eV more tightly than the perfect sheet does, so getting away costs more than passing.", "r²SCAN+rVV10": 0.04, "HSE06+rVV10": 0.06, "rev-vdW-DF2": 0.03, "RPBE": 0.03}, {"member": "monolayer 1H-WS₂", "note": "In r²SCAN+rVV10 the opening holds the atom 2.7 eV more tightly than the perfect sheet does, so getting away costs more than passing.", "r²SCAN+rVV10": 0.02, "HSE06+rVV10": 0.01, "rev-vdW-DF2": 0.02, "RPBE": 0.02}], "agreement": {"margin": 0.1, "all methods": {"on_each_member's_sign": {"agree": 0, "disagree": 0, "too_close_to_tell": 4}, "on_each_pair's_order": {"agree": 0, "disagree": 0, "too_close_to_tell": 6}}, "rev-vdW-DF2 against r²SCAN+rVV10": {"on_each_member's_sign": {"agree": 0, "disagree": 0, "too_close_to_tell": 4}, "on_each_pair's_order": {"agree": 0, "disagree": 0, "too_close_to_tell": 6}, "mean_difference": 0.0, "mean_absolute_difference_as_percent_of_the_mean_size": null, "mean_absolute_difference_in_changes_between_members_as_percent_of_their_mean_size": null}, "RPBE against r²SCAN+rVV10": {"on_each_member's_sign": {"agree": 0, "disagree": 0, "too_close_to_tell": 4}, "on_each_pair's_order": {"agree": 0, "disagree": 0, "too_close_to_tell": 6}, "mean_difference": 0.0, "mean_absolute_difference_as_percent_of_the_mean_size": null, "mean_absolute_difference_in_changes_between_members_as_percent_of_their_mean_size": null}, "HSE06+rVV10 against r²SCAN+rVV10": {"on_each_member's_sign": {"agree": 0, "disagree": 0, "too_close_to_tell": 3}, "on_each_pair's_order": {"agree": 0, "disagree": 0, "too_close_to_tell": 3}, "mean_difference": 0.0, "mean_absolute_difference_as_percent_of_the_mean_size": null, "mean_absolute_difference_in_changes_between_members_as_percent_of_their_mean_size": null}}}, {"quantity": "the atom's binding energy in the deepest minimum that was found at the opening with the sheet's atoms in their places, from the free atom (positive where it binds), in eV", "methods_and_checks": ["Plane-wave PAW DFT in our DFT code, on a neutral, free-standing sheet. r²SCAN+rVV10 (in TaS₂ and NbS₂, rev-vdW-DF2) relaxed the minima and paths, which the learned potential PET-MAD-S 1.6 proposed, and the other functionals are single points at its structures. The barriers are unchecked, as we found no measured one for a metal's passage through a known opening. Against related measurements, mostly on supported sheets or bulk crystals, r²SCAN+rVV10 missed two of our marks. Taking a top under the free atom's energy plus 0.3 eV as passable, it gave 4 of 5 reported outcomes (3 of them inferred with DFT's help), but not the only one that was blocked, Au at bilayer silica. For K on graphene it gave a binding 46% (0.46 eV) stronger, and a height just over 7% lower, than those on graphite, against marks of 25% and 7%. It met our marks on 6 bond lengths in graphene's holes (1.2% off on average; 4 are EXAFS fits of N-doped carbon powders) and on adatoms' sites and magnetism (5 of 6 right, but not Co's site). The search can miss a lower path or minimum. A second one, with other random starts and twice the effort, moved 5 of 58 random cases' barriers by over 0.1 eV: one down by 0.4 eV (53%), and four up by 8 to 14%. Another learned potential led DFT to a barrier over 0.1 eV lower in 2 of 27 (by 4 to 5%), and to such a deeper minimum in 1 of 28 (by 7% of its binding). Cells about twice as large moved 10 barriers by 0.05 eV on average (1.5% of their mean, but 45% of the smallest), and their binding energies by up to 7%, though the cases that depend most on the k-mesh weren't among them. In 4 cases VASP, on the same structures, differed by up to 0.02 eV in the barrier (at most 8%) and up to 0.13 eV in the binding energy (29% of that one)."], "members": [{"member": "monolayer 1H-MoSe₂", "r²SCAN+rVV10": 3.7, "HSE06+rVV10": 3.78, "rev-vdW-DF2": 3.03, "RPBE": 2.12}, {"member": "monolayer 1H-MoS₂", "r²SCAN+rVV10": 3.72, "HSE06+rVV10": 3.89, "rev-vdW-DF2": 3.15, "RPBE": 2.17}, {"member": "monolayer 1H-TaS₂", "rev-vdW-DF2": 3.7, "r²SCAN+rVV10": 4.11, "RPBE": 2.81}, {"member": "monolayer 1H-WSe₂", "r²SCAN+rVV10": 3.34, "HSE06+rVV10": 3.45, "rev-vdW-DF2": 2.7, "RPBE": 1.76}, {"member": "monolayer 1H-WS₂", "r²SCAN+rVV10": 3.42, "HSE06+rVV10": 3.54, "rev-vdW-DF2": 2.88, "RPBE": 1.89}], "agreement": {"margin": 0.1, "all methods": {"on_each_member's_sign": {"agree": 5, "disagree": 0}, "on_each_pair's_order": {"agree": 8, "disagree": 0, "too_close_to_tell": 2}}, "rev-vdW-DF2 against r²SCAN+rVV10": {"on_each_member's_sign": {"agree": 5, "disagree": 0}, "on_each_pair's_order": {"agree": 8, "disagree": 0, "too_close_to_tell": 2}, "mean_difference": -0.566, "mean_absolute_difference_as_percent_of_the_mean_size": 15.5, "mean_absolute_difference_in_changes_between_members_as_percent_of_their_mean_size": 33.7}, "RPBE against r²SCAN+rVV10": {"on_each_member's_sign": {"agree": 5, "disagree": 0}, "on_each_pair's_order": {"agree": 8, "disagree": 0, "too_close_to_tell": 2}, "mean_difference": -1.51, "mean_absolute_difference_as_percent_of_the_mean_size": 41.2, "mean_absolute_difference_in_changes_between_members_as_percent_of_their_mean_size": 33.2}, "HSE06+rVV10 against r²SCAN+rVV10": {"on_each_member's_sign": {"agree": 4, "disagree": 0}, "on_each_pair's_order": {"agree": 4, "disagree": 0, "too_close_to_tell": 2}, "mean_difference": 0.12, "mean_absolute_difference_as_percent_of_the_mean_size": 3.4, "mean_absolute_difference_in_changes_between_members_as_percent_of_their_mean_size": 19.7}}}]}